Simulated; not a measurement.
{"formula": "CaZn3O4", "space_group": "Cm", "property": "point defect", "of": {"defect": "N on O's site", "site": ["O", "2a", 0.3087, 0, 0.2922]}, "method": {"name": "HSE06 supercell at one k-point, with the atoms held where r²SCAN left them after a search in PBEsol, and corrected for its size", "program": "VASP 6.6.1, with our DFT code for the band gap and the permittivities, and pydefect 0.10.1 for the correction"}, "notes": ["VASP then ran HSE06 on six of the defect's structures and on the perfect cell, with the atoms held. Those are the states that were stable in r²SCAN or might become so, and the hybrid hasn't tested any other charge. The valence-band top is the perfect cell's highest level, moved by r²SCAN's step from its k-point to the true top, and the gap of 3.0 eV is HSE06's by our DFT code.", "Each charge's spin was chosen at a k-point that splits degenerate levels, and in PBEsol unless another came close there, so a higher one may be the true one. Only the nearest neighbours are listed, so longer bonds may be left out.", "The remaining notes are on the crystal's structure and ground state.", "The gap of an oxide of Zn, Cd, In or tetravalent Sn in r²SCAN is often half the real one."], "caution": "Some of these results are doubtful; see the notes after them.", "values": {"host_band_gap_eV": 3.02, "stable_charges": [3, 2, 0, -1], "transition_levels": [{"charges": "+3/+2", "above_valence_band_eV": 0.96, "below_conduction_band_eV": 2.06}, {"charges": "+2/0", "above_valence_band_eV": 1.04, "below_conduction_band_eV": 1.98}, {"charges": "0/-1", "above_valence_band_eV": 1.64, "below_conduction_band_eV": 1.38}]}, "structure": {"cell": {"a": 12.103, "b": 3.374, "c": 5.784, "beta": 117.89}, "sites": [["Ca", "2a", 0, 0, 0], ["Zn", "2a", 0.2402, 0, 0.8913], ["Zn", "2a", 0.5006, 0, 0.4877], ["Zn", "2a", 0.7557, 0, 0.4133], ["O", "2a", 0.0552, 0, 0.6887], ["O", "2a", 0.3087, 0, 0.2922], ["O", "2a", 0.5742, 0, 0.2545], ["O", "2a", 0.7935, 0, 0.7895]], "relaxed_in": "r²SCAN", "starting_structure": "a calculated one from the Alexandria database"}, "ground_state": {"method": "r²SCAN", "program": "our DFT code", "energy_above_hull_meV_per_atom": 100, "magnetic_order": "none"}, "notes_on_the_results": {"notes": ["Charges from +3 to −1 were calculated, in a supercell of 72 atoms whose images lie 10.1 Å apart. There, at one mean-value k-point, away from Γ, VASP relaxed 21 defect structures with PBEsol, and then, with r²SCAN, the best at each charge that the defect held. A relaxation stops, often at its first step in the second functional, once it is predicted to gain under 4 meV more in the first or 8 meV in the second, and that gain is counted. One that runs out of steps may have up to 50 meV left. The size correction (after Kumagai and Oba) uses a static permittivity of 8.8 to 9.5 by axis. Of three sites it is on the one that is lowest at a charge of −1, by 0.70 and 1.49 eV in PBEsol. Its other charges were started only there, and on another site its levels may differ. Of the four sites that O has, only three were calculated.", "As the Fermi level rises through the gap, the defect's charge goes from +3 to +2, then 0, then −1. (+3/+2) lies 0.96 eV above the valence-band top and 2.06 eV below the conduction-band bottom. (+2/0) lies 1.04 eV above the valence-band top and 1.98 eV below the conduction-band bottom. It takes more than one electron at once (negative U), and there the charge +1 lies 0.58 eV higher. (0/−1) lies 1.64 eV above the valence-band top and 1.38 eV below the conduction-band bottom.", "Counting from the valence-band top, the study from r²SCAN's energies, in the same gap, has (+3/0) at 0.93 eV; (0/−1) at 1.77 eV.", "At a charge of −1, it has 4 Zn at 1.97 Å, where O had 4 Zn at 2.05 Å. At a charge of 0, with one unpaired electron and 62% of the atoms' spin on one N, it has 4 Zn at 2.02 to 2.08 Å, where O had 4 Zn at 2.05 Å. At a charge of +2, with one unpaired electron and 88% of the atoms' spin on one N and one O, it has 1 O at 1.38 Å and 2 Zn at 1.96 to 2.09 Å, where O had 4 Zn at 2.05 Å (of which 2 Zn are now 2.66 to 3.71 Å away), and lies 1.0 Å off the site, and one O atom has moved 1.0 Å towards the defect's site. At a charge of +3, with two unpaired electrons and 88% of the atoms' spin on one N and one O, it has 1 O at 1.27 Å and 1 Zn at 2.09 Å, where O had 4 Zn at 2.05 Å (of which 3 Zn are now 2.40 to 3.67 Å away), and lies 1.1 Å off the site, and one O atom has moved 1.0 Å towards the defect's site.", "At a charge of +3, HSE06 leaves a force of 0.9 eV/Å, net of any in the perfect cell, on an atom, so that state might gain up to some tenths of an eV by relaxing.", "HSE06 often makes so wide a gap too narrow, by a few tenths of an eV or, in the widest, by over 2 eV, so levels may lie further from one edge or both than is given, and one just inside the true gap may be missed.", "The remaining notes are on the crystal's structure and ground state.", "Learned potentials relaxed some other structures of this formula and put them higher, and DFT didn't calculate them, so one may still be lower."], "on_the_method": {"known_error": "Only two deep acceptors' levels were checked, which were 0.06 and 0.13 eV deeper than measured."}}, "run_times": {"this_property": ["Our DFT code, r²SCAN single point (8 atoms, 96 k-points): 8 s on 4 vCPUs (AMD EPYC).", "Our DFT code, HSE06 single point with band energies (8 atoms, 108 k-points, bands at 1 k-point): 39 s on 16 vCPUs (AMD EPYC).", "Our DFT code, r²SCAN single point with band energies (8 atoms, 225 k-points, bands at 4 k-points): 11 s on 4 vCPUs (AMD EPYC).", "Our DFT code, r²SCAN DFPT Γ-point phonons, permittivity and Born charges with their ground state (8 atoms, 135 k-points, further k-points of its own for the field's response): 37 s on 16 vCPUs (AMD EPYC).", "pydefect, finite-size charge corrections, 33 runs: 2 to 3 s each on 4 vCPUs (Intel Xeon), summing to 73 s.", "Its runs, timed or not, include those on the perfect crystal, and the semilocal search for the defect's structures."]}}